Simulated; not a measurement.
{"material": "amorphous B₁O₀.₆N₀.₆ on 4H-SiC", "family": "amorphous insulators on GaN and silicon carbide", "design": {"channel": "4H-SiC", "host": "B", "guest": null, "share": 0.4, "nitrogen": 0.5}, "what": "one periodic stack of amorphous B₁O₀.₆N₀.₆ and 4H-SiC(0001), with two interfaces", "formula": "B62C120H24N42O42Si120", "method": "Quenched from the melt with the learned potential PET-MAD, and partly relaxed in r²SCAN with the channel's inner planes held. The barriers use this stack's line-up, HSE06 edges for the channel, and dielectric-dependent PBE0 edges for the vibrating glass. The channel is two mirrored halves, whose backs are capped with hydrogen and face each other across a gap.", "check_against_measurements": {"summary": "Barriers for holes were compared with 18 photoemission values from three groups, mostly of simple oxides on GaN. A change of insulator within one group's values was 0.63 eV off, against 1.03 eV for predicting no change, but among the metal oxides alone it was hardly better than predicting no change. Barriers for electrons failed the same check (1.6 eV off, no better than no change), and oxynitrides, the interface's own dipole and the other properties are unchecked.", "properties": {"barrier for holes": {"bar": "missed, with an error in a change of 0.63 eV, where 0.5 was allowed and predicting no change gives 1.03", "least_change_taken_as_resolved": "0.65 eV"}}, "failed": {"barrier for electrons": "an error in a change of 1.63 eV, against a bar of 0.50 and 1.60 for predicting no change"}}, "known_limit": "Against 12 measured cases on GaN and SiC, ten of this method's conduction edges were within about 0.8 eV, as often high as low. MgO's was about 3 eV too low, and that of an oxide of Al and Ti 1.5 eV too high. So a change in the barrier for electrons between insulators was no better than predicting none.", "caveats": ["By our own rule, a cell is partly crystallised if its cations' strongest Bragg peak is over half a perfect crystal's. Glassy ones have 0.15 to 0.4 of it, and some lie between.", "The hybrid's gaps of these glasses can miss those of real films by about 2 eV either way. Silica's is 9.9 eV against a measured 8.9 (Afanas'ev and Stesmans, 2000), and MgO's barriers on GaN are 2.3 eV for holes and 0.1 for electrons, against a measured 1.2 and 2.8 (Supardan and colleagues, 2019)."], "quench_ps": 13.8, "partly_crystallised": false, "strongest_bragg_peak_of_the_cations": 0.168, "barriers_ev": {"electrons": 2.652, "holes": 1.111}, "r2scan_gap_at_one_k_point_ev": 0.194, "largest_force_left_ev_angstrom": 0.106, "structure_from_learned_potential": {"lattice_angstrom": [[9.228, 5.328, 0.0], [-9.228, 5.328, 0.0], [0.0, 0.0, 47.317]], "sites_fractional": [["Si", 0.9966, 0.5006, 0.5791], ["Si", 0.1718, 0.837, 0.5809], ["Si", 0.9988, 0.0026, 0.5793], ["Si", 0.1667, 0.3321, 0.5785], ["Si", 0.3338, 0.6664, 0.58], ["Si", 0.3274, 0.1658, 0.5769], ["Si", 0.5029, 0.4946, 0.5787], ["Si", 0.6618, 0.8297, 0.578], ["Si", 0.4973, 0.0062, 0.5789], ["Si", 0.6605, 0.3287, 0.5773], ["Si", 0.8278, 0.6709, 0.579], ["Si", 0.8301, 0.1661, 0.5799], ["C", 0.1663, 0.6669, 0.5671], ["C", 0.3304, 0.0001, 0.5652], ["C", 0.1619, 0.166, 0.564], ["C", 0.3351, 0.5002, 0.5672], ["C", 0.4971, 0.8356, 0.567], ["C", 0.4958, 0.3297, 0.564], ["C", 0.6624, 0.6647, 0.5646], ["C", 0.8303, 0.9989, 0.5665], ["C", 0.6665, 0.166, 0.5652], ["C", 0.8296, 0.5018, 0.5669], ["C", 0.0011, 0.834, 0.5675], ["C", 0.9987, 0.3338, 0.567], ["Si", 0.1668, 0.667, 0.5264], ["Si", 0.3325, 0.9997, 0.5256], ["Si", 0.1655, 0.1662, 0.5251], ["Si", 0.3338, 0.5001, 0.5263], ["Si", 0.4993, 0.8338, 0.5263], ["Si", 0.499, 0.3326, 0.525], ["Si", 0.6658, 0.666, 0.5253], ["Si", 0.8331, 0.0002, 0.5262], ["Si", 0.6665, 0.1661, 0.5256], ["Si", 0.8328, 0.5008, 0.5262], ["Si", 0.0008, 0.8338, 0.5266], ["Si", 0.9996, 0.3331, 0.5262], ["C", 0.1667, 0.5, 0.5128], ["C", 0.3333, 0.8333, 0.5128], ["C", 0.1667, 1.0, 0.5128], ["C", 0.3333, 0.3333, 0.5128], ["C", 0.5, 0.6667, 0.5128], ["C", 0.5, 0.1667, 0.5128], ["C", 0.6667, 0.5, 0.5128], ["C", 0.8333, 0.8333, 0.5128], ["C", 0.6667, 1.0, 0.5128], ["C", 0.8333, 0.3333, 0.5128], ["C", 0.0, 0.6667, 0.5128], ["C", 0.0, 0.1667, 0.5128], ["Si", 0.1667, 0.5, 0.4727], ["Si", 0.3333, 0.8333, 0.4727], ["Si", 0.1667, 1.0, 0.4727], ["Si", 0.3333, 0.3333, 0.4727], ["Si", 0.5, 0.6667, 0.4727], ["Si", 0.5, 0.1667, 0.4727], ["Si", 0.6667, 0.5, 0.4727], ["Si", 0.8333, 0.8333, 0.4727], ["Si", 0.6667, 1.0, 0.4727], ["Si", 0.8333, 0.3333, 0.4727], ["Si", 0.0, 0.6667, 0.4727], ["Si", 0.0, 0.1667, 0.4727], ["C", 0.1667, 0.6667, 0.4594], ["C", 0.3333, 0.0, 0.4594], ["C", 0.1667, 0.1667, 0.4594], ["C", 0.3333, 0.5, 0.4594], ["C", 0.5, 0.8333, 0.4594], ["C", 0.5, 0.3333, 0.4594], ["C", 0.6667, 0.6667, 0.4594], ["C", 0.8333, 0.0, 0.4594], ["C", 0.6667, 0.1667, 0.4594], ["C", 0.8333, 0.5, 0.4594], ["C", 0.0, 0.8333, 0.4594], ["C", 0.0, 0.3333, 0.4594], ["Si", 0.1667, 0.6667, 0.4195], ["Si", 0.3333, 0.0, 0.4195], ["Si", 0.1667, 0.1667, 0.4195], ["Si", 0.3333, 0.5, 0.4195], ["Si", 0.5, 0.8333, 0.4195], ["Si", 0.5, 0.3333, 0.4195], ["Si", 0.6667, 0.6667, 0.4195], ["Si", 0.8333, 0.0, 0.4195], ["Si", 0.6667, 0.1667, 0.4195], ["Si", 0.8333, 0.5, 0.4195], ["Si", 0.0, 0.8333, 0.4195], ["Si", 0.0, 0.3333, 0.4195], ["C", 1.0, 0.5, 0.4063], ["C", 0.1667, 0.8333, 0.4063], ["C", 0.0, 0.0, 0.4063], ["C", 0.1667, 0.3333, 0.4063], ["C", 0.3333, 0.6667, 0.4063], ["C", 0.3333, 0.1667, 0.4063], ["C", 0.5, 0.5, 0.4063], ["C", 0.6667, 0.8333, 0.4063], ["C", 0.5, 1.0, 0.4063], ["C", 0.6667, 0.3333, 0.4063], ["C", 0.8333, 0.6667, 0.4063], ["C", 0.8333, 0.1667, 0.4063], ["Si", 1.0, 0.5, 0.3663], ["Si", 0.1667, 0.8333, 0.3663], ["Si", 0.0, 0.0, 0.3663], ["Si", 0.1667, 0.3333, 0.3663], ["Si", 0.3333, 0.6667, 0.3663], ["Si", 0.3333, 0.1667, 0.3663], ["Si", 0.5, 0.5, 0.3663], ["Si", 0.6667, 0.8333, 0.3663], ["Si", 0.5, 1.0, 0.3663], ["Si", 0.6667, 0.3333, 0.3663], ["Si", 0.8333, 0.6667, 0.3663], ["Si", 0.8333, 0.1667, 0.3663], ["C", 0.1667, 0.6667, 0.353], ["C", 0.3333, 0.0, 0.353], ["C", 0.1667, 0.1667, 0.353], ["C", 0.3333, 0.5, 0.353], ["C", 0.5, 0.8333, 0.353], ["C", 0.5, 0.3333, 0.353], ["C", 0.6667, 0.6667, 0.353], ["C", 0.8333, 0.0, 0.353], ["C", 0.6667, 0.1667, 0.353], ["C", 0.8333, 0.5, 0.353], ["C", 0.0, 0.8333, 0.353], ["C", 0.0, 0.3333, 0.353], ["H", 0.1667, 0.6667, 0.3304], ["H", 0.3333, 0.0, 0.3304], ["H", 0.1667, 0.1667, 0.3304], ["H", 0.3333, 0.5, 0.3304], ["H", 0.5, 0.8333, 0.3304], ["H", 0.5, 0.3333, 0.3304], ["H", 0.6667, 0.6667, 0.3304], ["H", 0.8333, 0.0, 0.3304], ["H", 0.6667, 0.1667, 0.3304], ["H", 0.8333, 0.5, 0.3304], ["H", 0.0, 0.8333, 0.3304], ["H", 0.0, 0.3333, 0.3304], ["Si", 0.0037, 0.5036, 0.0012], ["Si", 0.1629, 0.8293, 0.0038], ["Si", 0.9943, 0.002, 0.0008], ["Si", 0.1721, 0.3382, 0.0005], ["Si", 0.3284, 0.6676, 0.0015], ["Si", 0.3221, 0.1521, 0.9996], ["Si", 0.4931, 0.4977, 0.0006], ["Si", 0.6712, 0.8351, 0.9978], ["Si", 0.4987, 0.9988, 0.9979], ["Si", 0.6649, 0.3286, 0.9987], ["Si", 0.8316, 0.6649, 0.0069], ["Si", 0.8302, 0.1732, 0.9985], ["C", 0.1644, 0.6656, 0.0164], ["C", 0.3332, 0.996, 0.0141], ["C", 0.1641, 0.1664, 0.0129], ["C", 0.3332, 0.5035, 0.0147], ["C", 0.5019, 0.8332, 0.011], ["C", 0.4948, 0.3281, 0.0107], ["C", 0.6638, 0.6645, 0.0128], ["C", 0.8299, 0.004, 0.0129], ["C", 0.6619, 0.1641, 0.0131], ["C", 0.8318, 0.4973, 0.0129], ["C", 0.9966, 0.8343, 0.0142], ["C", 0.0014, 0.3347, 0.0123], ["Si", 0.1667, 0.6662, 0.0549], ["Si", 0.3347, 1.0, 0.0536], ["Si", 0.1663, 0.1669, 0.0532], ["Si", 0.3329, 0.5006, 0.0539], ["Si", 0.5011, 0.8342, 0.0524], ["Si", 0.4985, 0.3314, 0.0524], ["Si", 0.6657, 0.6667, 0.0538], ["Si", 0.8323, 0.0016, 0.0529], ["Si", 0.6652, 0.1654, 0.0529], ["Si", 0.833, 0.4989, 0.0539], ["Si", 0.9995, 0.8338, 0.0545], ["Si", 0.0005, 0.3334, 0.0529], ["C", 0.1667, 0.5, 0.0664], ["C", 0.3333, 0.8333, 0.0664], ["C", 0.1667, 1.0, 0.0664], ["C", 0.3333, 0.3333, 0.0664], ["C", 0.5, 0.6667, 0.0664], ["C", 0.5, 0.1667, 0.0664], ["C", 0.6667, 0.5, 0.0664], ["C", 0.8333, 0.8333, 0.0664], ["C", 0.6667, 1.0, 0.0664], ["C", 0.8333, 0.3333, 0.0664], ["C", 0.0, 0.6667, 0.0664], ["C", 0.0, 0.1667, 0.0664], ["Si", 0.1667, 0.5, 0.1064], ["Si", 0.3333, 0.8333, 0.1064], ["Si", 0.1667, 1.0, 0.1064], ["Si", 0.3333, 0.3333, 0.1064], ["Si", 0.5, 0.6667, 0.1064], ["Si", 0.5, 0.1667, 0.1064], ["Si", 0.6667, 0.5, 0.1064], ["Si", 0.8333, 0.8333, 0.1064], ["Si", 0.6667, 1.0, 0.1064], ["Si", 0.8333, 0.3333, 0.1064], ["Si", 0.0, 0.6667, 0.1064], ["Si", 0.0, 0.1667, 0.1064], ["C", 0.1667, 0.6667, 0.1198], ["C", 0.3333, 0.0, 0.1198], ["C", 0.1667, 0.1667, 0.1198], ["C", 0.3333, 0.5, 0.1198], ["C", 0.5, 0.8333, 0.1198], ["C", 0.5, 0.3333, 0.1198], ["C", 0.6667, 0.6667, 0.1198], ["C", 0.8333, 0.0, 0.1198], ["C", 0.6667, 0.1667, 0.1198], ["C", 0.8333, 0.5, 0.1198], ["C", 0.0, 0.8333, 0.1198], ["C", 0.0, 0.3333, 0.1198], ["Si", 0.1667, 0.6667, 0.1596], ["Si", 0.3333, 0.0, 0.1596], ["Si", 0.1667, 0.1667, 0.1596], ["Si", 0.3333, 0.5, 0.1596], ["Si", 0.5, 0.8333, 0.1596], ["Si", 0.5, 0.3333, 0.1596], ["Si", 0.6667, 0.6667, 0.1596], ["Si", 0.8333, 0.0, 0.1596], ["Si", 0.6667, 0.1667, 0.1596], ["Si", 0.8333, 0.5, 0.1596], ["Si", 0.0, 0.8333, 0.1596], ["Si", 0.0, 0.3333, 0.1596], ["C", 1.0, 0.5, 0.1728], ["C", 0.1667, 0.8333, 0.1728], ["C", 0.0, 0.0, 0.1728], ["C", 0.1667, 0.3333, 0.1728], ["C", 0.3333, 0.6667, 0.1728], ["C", 0.3333, 0.1667, 0.1728], ["C", 0.5, 0.5, 0.1728], ["C", 0.6667, 0.8333, 0.1728], ["C", 0.5, 1.0, 0.1728], ["C", 0.6667, 0.3333, 0.1728], ["C", 0.8333, 0.6667, 0.1728], ["C", 0.8333, 0.1667, 0.1728], ["Si", 1.0, 0.5, 0.2129], ["Si", 0.1667, 0.8333, 0.2129], ["Si", 0.0, 0.0, 0.2129], ["Si", 0.1667, 0.3333, 0.2129], ["Si", 0.3333, 0.6667, 0.2129], ["Si", 0.3333, 0.1667, 0.2129], ["Si", 0.5, 0.5, 0.2129], ["Si", 0.6667, 0.8333, 0.2129], ["Si", 0.5, 1.0, 0.2129], ["Si", 0.6667, 0.3333, 0.2129], ["Si", 0.8333, 0.6667, 0.2129], ["Si", 0.8333, 0.1667, 0.2129], ["C", 0.1667, 0.6667, 0.2262], ["C", 0.3333, 0.0, 0.2262], ["C", 0.1667, 0.1667, 0.2262], ["C", 0.3333, 0.5, 0.2262], ["C", 0.5, 0.8333, 0.2262], ["C", 0.5, 0.3333, 0.2262], ["C", 0.6667, 0.6667, 0.2262], ["C", 0.8333, 0.0, 0.2262], ["C", 0.6667, 0.1667, 0.2262], ["C", 0.8333, 0.5, 0.2262], ["C", 0.0, 0.8333, 0.2262], ["C", 0.0, 0.3333, 0.2262], ["H", 0.1667, 0.6667, 0.2488], ["H", 0.3333, 0.0, 0.2488], ["H", 0.1667, 0.1667, 0.2488], ["H", 0.3333, 0.5, 0.2488], ["H", 0.5, 0.8333, 0.2488], ["H", 0.5, 0.3333, 0.2488], ["H", 0.6667, 0.6667, 0.2488], ["H", 0.8333, 0.0, 0.2488], ["H", 0.6667, 0.1667, 0.2488], ["H", 0.8333, 0.5, 0.2488], ["H", 0.0, 0.8333, 0.2488], ["H", 0.0, 0.3333, 0.2488], ["O", 0.1751, 0.304, 0.6131], ["B", 0.21, 0.3464, 0.7119], ["B", 0.6788, 0.0338, 0.906], ["N", 0.7037, 0.3333, 0.6977], ["B", 0.5289, 0.9903, 0.7625], ["O", 0.4062, 0.644, 0.6618], ["N", 0.2616, 0.2238, 0.9194], ["O", 0.2879, 0.2351, 0.6767], ["N", 0.7988, 0.4758, 0.8229], ["O", 0.2087, 0.362, 0.9664], ["O", 0.8232, 0.875, 0.7023], ["N", 0.2498, 0.3595, 0.8775], ["N", 0.9748, 0.8064, 0.8802], ["B", 0.0526, 0.6394, 0.7592], ["B", 0.4275, 0.619, 0.8191], ["N", 0.6794, 0.1795, 0.6533], ["B", 0.2719, 0.1635, 0.9414], ["O", 0.0812, 0.9215, 0.6544], ["B", 0.9795, 0.9459, 0.6408], ["B", 0.3392, 0.451, 0.9528], ["B", 0.5577, 0.3755, 0.6254], ["O", 0.8456, 0.0494, 0.8438], ["B", 0.7507, 0.372, 0.8488], ["B", 0.6373, 0.8328, 0.9363], ["O", 0.1262, 0.4027, 0.7942], ["N", 0.7074, 0.8344, 0.9626], ["O", 0.8266, 0.2046, 0.9648], ["N", 0.3363, 0.0762, 0.7077], ["B", 0.986, 0.2502, 0.6851], ["O", 0.4175, 0.0646, 0.8672], ["B", 0.9634, 0.0565, 0.7795], ["N", 0.1637, 0.8097, 0.9678], ["N", 0.8722, 0.7464, 0.8292], ["N", 0.8324, 0.8636, 0.6512], ["N", 0.0212, 0.6709, 0.6519], ["O", 0.5036, 0.7342, 0.9272], ["O", 0.6661, 0.8133, 0.6125], ["B", 0.386, 0.5413, 0.681], ["B", 0.9478, 0.1451, 0.8259], ["B", 0.4707, 0.7557, 0.8611], ["B", 0.4615, 0.0893, 0.7238], ["B", 0.8886, 0.4773, 0.7985], ["O", 0.6004, 0.8686, 0.7079], ["B", 0.3508, 0.9574, 0.6298], ["N", 0.632, 0.3084, 0.613], ["B", 0.4533, 0.989, 0.9344], ["B", 0.2967, 0.1806, 0.7028], ["N", 0.969, 0.5949, 0.781], ["N", 0.9261, 0.2266, 0.6615], ["N", 0.764, 0.1301, 0.884], ["B", 0.2121, 0.046, 0.8278], ["N", 0.7953, 0.3115, 0.9206], ["B", 0.461, 0.1666, 0.8465], ["B", 0.2004, 0.1886, 0.753], ["B", 0.424, 0.3491, 0.6687], ["B", 0.7489, 0.9365, 0.7119], ["N", 0.208, 0.8556, 0.6176], ["O", 0.4522, 0.6297, 0.7896], ["O", 0.8186, 0.1678, 0.6142], ["O", 0.31, 0.9453, 0.9289], ["O", 0.2905, 0.6685, 0.9671], ["B", 0.7726, 0.2831, 0.9488], ["B", 0.6159, 0.3938, 0.8201], ["N", 0.8114, 0.6596, 0.6837], ["O", 0.9288, 0.9193, 0.7879], ["B", 0.2793, 0.3498, 0.9069], ["B", 0.1051, 0.8193, 0.6413], ["B", 0.1623, 0.6718, 0.964], ["N", 0.487, 0.0751, 0.7519], ["O", 0.5013, 0.9998, 0.9626], ["O", 0.7221, 0.9495, 0.9191], ["N", 0.351, 0.8401, 0.7007], ["B", 0.7614, 0.7832, 0.6257], ["B", 0.9718, 0.1395, 0.7303], ["O", 0.6884, 0.329, 0.9649], ["O", 0.4755, 0.4857, 0.6782], ["O", 0.5254, 0.4737, 0.6129], ["N", 0.3385, 0.4814, 0.9231], ["B", 0.1698, 0.1716, 0.6157], ["O", 0.0054, 0.155, 0.8828], ["B", 0.8112, 0.192, 0.6428], ["B", 0.0571, 0.5695, 0.6379], ["B", 0.6371, 0.3675, 0.7172], ["O", 0.8143, 0.6993, 0.6134], ["B", 0.5089, 0.7618, 0.7807], ["O", 0.838, 0.3755, 0.8691], ["N", 0.0538, 0.2576, 0.7107], ["B", 0.4025, 0.2317, 0.7959], ["O", 0.2748, 0.4811, 0.7005], ["B", 0.9082, 0.6509, 0.6689], ["O", 0.2978, 0.1685, 0.6117], ["B", 0.1155, 0.2534, 0.8661], ["N", 0.0467, 0.1155, 0.7532], ["O", 0.5433, 0.333, 0.7952], ["N", 0.313, 0.4954, 0.8323], ["N", 0.5572, 0.3844, 0.7368], ["N", 0.9298, 0.1469, 0.7955], ["B", 0.5983, 0.1714, 0.6279], ["O", 0.8768, 0.3411, 0.7941], ["O", 0.509, 0.7432, 0.8337], ["O", 0.5049, 0.3196, 0.6516], ["N", 0.3518, 0.1442, 0.8227], ["N", 0.1419, 0.6887, 0.7371], ["B", 0.4215, 0.6191, 0.9099], ["O", 0.6218, 0.532, 0.8269], ["B", 0.3056, 0.6223, 0.6415], ["N", 0.0759, 0.9524, 0.8323], ["O", 0.3472, 0.6662, 0.6146], ["N", 0.5953, 0.2943, 0.8444], ["B", 0.4189, 0.3191, 0.746], ["N", 0.8761, 0.7986, 0.931], ["B", 0.3288, 0.4942, 0.8632], ["N", 0.4157, 0.6284, 0.8789], ["B", 0.858, 0.873, 0.9529], ["O", 0.4702, 0.5019, 0.9663], ["B", 0.9289, 0.8015, 0.9061], ["O", 0.345, 0.9815, 0.6581], ["O", 0.0324, 0.5447, 0.9671], ["B", 0.8008, 0.28, 0.8932], ["N", 0.0276, 0.0372, 0.6156], ["N", 0.3259, 0.2331, 0.7705], ["B", 0.5086, 0.9173, 0.7022], ["B", 0.2439, 0.7585, 0.719], ["O", 0.4723, 0.8803, 0.8662], ["N", 0.5356, 0.0162, 0.9097], ["B", 0.9748, 0.8228, 0.8524], ["N", 0.279, 0.2697, 0.7263], ["N", 0.0831, 0.262, 0.8367], ["B", 0.9513, 0.8707, 0.8125], ["N", 0.2813, 0.0896, 0.9646], ["N", 0.4878, 0.0323, 0.6151], ["B", 0.8701, 0.1057, 0.8713], ["B", 0.6522, 0.2039, 0.6829], ["B", 0.7677, 0.5983, 0.8266], ["O", 0.1653, 0.5578, 0.6502], ["B", 0.2446, 0.9433, 0.9538], ["B", 0.4728, 0.9897, 0.8813], ["N", 0.5406, 0.067, 0.6978], ["O", 0.8228, 0.0615, 0.7277], ["B", 0.9784, 0.3026, 0.792], ["N", 0.5604, 0.8933, 0.7728], ["B", 0.8177, 0.7935, 0.679], ["B", 0.3733, 0.9904, 0.6863], ["O", 0.9781, 0.9837, 0.9669], ["O", 0.9922, 0.5022, 0.6138], ["B", 0.1788, 0.3867, 0.8199]]}, "structure_after_r2scan": {"lattice_angstrom": [[9.228, 5.328, 0.0], [-9.228, 5.328, 0.0], [0.0, 0.0, 47.317]], "sites_fractional": [["Si", 0.0002, 0.5012, 0.5794], ["Si", 0.1755, 0.8379, 0.5812], ["Si", 0.0012, 0.0025, 0.5794], ["Si", 0.1688, 0.3321, 0.5786], ["Si", 0.3364, 0.6662, 0.5802], ["Si", 0.3309, 0.1665, 0.5769], ["Si", 0.5059, 0.4944, 0.5789], ["Si", 0.6648, 0.8299, 0.5782], ["Si", 0.5009, 0.007, 0.5793], ["Si", 0.6648, 0.3298, 0.5772], ["Si", 0.8306, 0.6712, 0.5789], ["Si", 0.8341, 0.1665, 0.58], ["C", 0.169, 0.6673, 0.5671], ["C", 0.3337, 0.0009, 0.5652], ["C", 0.1646, 0.1663, 0.5638], ["C", 0.3375, 0.5, 0.5672], ["C", 0.4997, 0.8356, 0.5671], ["C", 0.4989, 0.33, 0.5639], ["C", 0.6644, 0.6646, 0.5646], ["C", 0.8326, 0.999, 0.5664], ["C", 0.67, 0.1664, 0.5651], ["C", 0.8333, 0.5027, 0.5668], ["C", 0.0039, 0.8343, 0.5674], ["C", 0.0014, 0.3345, 0.5668], ["Si", 0.1671, 0.6671, 0.5266], ["Si", 0.333, 0.9998, 0.5258], ["Si", 0.1658, 0.1662, 0.5251], ["Si", 0.3343, 0.4999, 0.5265], ["Si", 0.4998, 0.8339, 0.5265], ["Si", 0.4993, 0.3326, 0.5251], ["Si", 0.6659, 0.6658, 0.5255], ["Si", 0.8334, 0.0, 0.5263], ["Si", 0.667, 0.166, 0.5258], ["Si", 0.8334, 0.501, 0.5263], ["Si", 0.0014, 0.8337, 0.5267], ["Si", 0.0002, 0.3332, 0.5264], ["C", 0.1667, 0.5, 0.5128], ["C", 0.3333, 0.8333, 0.5128], ["C", 0.1667, 1.0, 0.5128], ["C", 0.3333, 0.3333, 0.5128], ["C", 0.5, 0.6667, 0.5128], ["C", 0.5, 0.1667, 0.5128], ["C", 0.6667, 0.5, 0.5128], ["C", 0.8333, 0.8333, 0.5128], ["C", 0.6667, 1.0, 0.5128], ["C", 0.8333, 0.3333, 0.5128], ["C", 0.0, 0.6667, 0.5128], ["C", 0.0, 0.1667, 0.5128], ["Si", 0.1667, 0.5, 0.4727], ["Si", 0.3333, 0.8333, 0.4727], ["Si", 0.1667, 1.0, 0.4727], ["Si", 0.3333, 0.3333, 0.4727], ["Si", 0.5, 0.6667, 0.4727], ["Si", 0.5, 0.1667, 0.4727], ["Si", 0.6667, 0.5, 0.4727], ["Si", 0.8333, 0.8333, 0.4727], ["Si", 0.6667, 1.0, 0.4727], ["Si", 0.8333, 0.3333, 0.4727], ["Si", 0.0, 0.6667, 0.4727], ["Si", 0.0, 0.1667, 0.4727], ["C", 0.1667, 0.6667, 0.4594], ["C", 0.3333, 0.0, 0.4594], ["C", 0.1667, 0.1667, 0.4594], ["C", 0.3333, 0.5, 0.4594], ["C", 0.5, 0.8333, 0.4594], ["C", 0.5, 0.3333, 0.4594], ["C", 0.6667, 0.6667, 0.4594], ["C", 0.8333, 0.0, 0.4594], ["C", 0.6667, 0.1667, 0.4594], ["C", 0.8333, 0.5, 0.4594], ["C", 0.0, 0.8333, 0.4594], ["C", 0.0, 0.3333, 0.4594], ["Si", 0.1667, 0.6667, 0.4195], ["Si", 0.3333, 0.0, 0.4195], ["Si", 0.1667, 0.1667, 0.4195], ["Si", 0.3333, 0.5, 0.4195], ["Si", 0.5, 0.8333, 0.4195], ["Si", 0.5, 0.3333, 0.4195], ["Si", 0.6667, 0.6667, 0.4195], ["Si", 0.8333, 0.0, 0.4195], ["Si", 0.6667, 0.1667, 0.4195], ["Si", 0.8333, 0.5, 0.4195], ["Si", 0.0, 0.8333, 0.4195], ["Si", 0.0, 0.3333, 0.4195], ["C", 1.0, 0.5, 0.4063], ["C", 0.1667, 0.8333, 0.4063], ["C", 0.0, 0.0, 0.4063], ["C", 0.1667, 0.3333, 0.4063], ["C", 0.3333, 0.6667, 0.4063], ["C", 0.3333, 0.1667, 0.4063], ["C", 0.5, 0.5, 0.4063], ["C", 0.6667, 0.8333, 0.4063], ["C", 0.5, 1.0, 0.4063], ["C", 0.6667, 0.3333, 0.4063], ["C", 0.8333, 0.6667, 0.4063], ["C", 0.8333, 0.1667, 0.4063], ["Si", 1.0, 0.5, 0.3663], ["Si", 0.1667, 0.8333, 0.3663], ["Si", 0.0, 0.0, 0.3663], ["Si", 0.1667, 0.3333, 0.3663], ["Si", 0.3333, 0.6667, 0.3663], ["Si", 0.3333, 0.1667, 0.3663], ["Si", 0.5, 0.5, 0.3663], ["Si", 0.6667, 0.8333, 0.3663], ["Si", 0.5, 1.0, 0.3663], ["Si", 0.6667, 0.3333, 0.3663], ["Si", 0.8333, 0.6667, 0.3663], ["Si", 0.8333, 0.1667, 0.3663], ["C", 0.1667, 0.6667, 0.353], ["C", 0.3333, 0.0, 0.353], ["C", 0.1667, 0.1667, 0.353], ["C", 0.3333, 0.5, 0.353], ["C", 0.5, 0.8333, 0.353], ["C", 0.5, 0.3333, 0.353], ["C", 0.6667, 0.6667, 0.353], ["C", 0.8333, 0.0, 0.353], ["C", 0.6667, 0.1667, 0.353], ["C", 0.8333, 0.5, 0.353], ["C", 0.0, 0.8333, 0.353], ["C", 0.0, 0.3333, 0.353], ["H", 0.1667, 0.6667, 0.3304], ["H", 0.3333, 0.0, 0.3304], ["H", 0.1667, 0.1667, 0.3304], ["H", 0.3333, 0.5, 0.3304], ["H", 0.5, 0.8333, 0.3304], ["H", 0.5, 0.3333, 0.3304], ["H", 0.6667, 0.6667, 0.3304], ["H", 0.8333, 0.0, 0.3304], ["H", 0.6667, 0.1667, 0.3304], ["H", 0.8333, 0.5, 0.3304], ["H", 0.0, 0.8333, 0.3304], ["H", 0.0, 0.3333, 0.3304], ["Si", 0.0042, 0.5039, 0.0008], ["Si", 0.1644, 0.8303, 0.0031], ["Si", 0.996, 0.0031, 0.0003], ["Si", 0.1727, 0.3381, 0.9999], ["Si", 0.3292, 0.6671, 0.0013], ["Si", 0.3248, 0.1529, 0.9994], ["Si", 0.4938, 0.4978, 0.0002], ["Si", 0.6718, 0.8359, 0.9975], ["Si", 0.5014, 0.9991, 0.9983], ["Si", 0.6656, 0.3287, 0.9985], ["Si", 0.8326, 0.6654, 0.0055], ["Si", 0.8315, 0.174, 0.9979], ["C", 0.1653, 0.6663, 0.0163], ["C", 0.3343, 0.9964, 0.0141], ["C", 0.1657, 0.1667, 0.0128], ["C", 0.3336, 0.5032, 0.0147], ["C", 0.5021, 0.8326, 0.0114], ["C", 0.4963, 0.3288, 0.0108], ["C", 0.6646, 0.6648, 0.0126], ["C", 0.8313, 0.0046, 0.0127], ["C", 0.6638, 0.1649, 0.0133], ["C", 0.8323, 0.4978, 0.0128], ["C", 0.9978, 0.8349, 0.0139], ["C", 0.0025, 0.3352, 0.0122], ["Si", 0.1668, 0.6663, 0.0546], ["Si", 0.3347, 0.9998, 0.0534], ["Si", 0.1663, 0.1669, 0.0529], ["Si", 0.3329, 0.5006, 0.0537], ["Si", 0.5011, 0.8338, 0.0523], ["Si", 0.4988, 0.3314, 0.0522], ["Si", 0.6659, 0.6664, 0.0534], ["Si", 0.8324, 0.0017, 0.0525], ["Si", 0.6656, 0.1655, 0.0527], ["Si", 0.8331, 0.4992, 0.0536], ["Si", 0.9995, 0.8336, 0.0541], ["Si", 0.0008, 0.3334, 0.0526], ["C", 0.1667, 0.5, 0.0664], ["C", 0.3333, 0.8333, 0.0664], ["C", 0.1667, 1.0, 0.0664], ["C", 0.3333, 0.3333, 0.0664], ["C", 0.5, 0.6667, 0.0664], ["C", 0.5, 0.1667, 0.0664], ["C", 0.6667, 0.5, 0.0664], ["C", 0.8333, 0.8333, 0.0664], ["C", 0.6667, 1.0, 0.0664], ["C", 0.8333, 0.3333, 0.0664], ["C", 0.0, 0.6667, 0.0664], ["C", 0.0, 0.1667, 0.0664], ["Si", 0.1667, 0.5, 0.1064], ["Si", 0.3333, 0.8333, 0.1064], ["Si", 0.1667, 1.0, 0.1064], ["Si", 0.3333, 0.3333, 0.1064], ["Si", 0.5, 0.6667, 0.1064], ["Si", 0.5, 0.1667, 0.1064], ["Si", 0.6667, 0.5, 0.1064], ["Si", 0.8333, 0.8333, 0.1064], ["Si", 0.6667, 1.0, 0.1064], ["Si", 0.8333, 0.3333, 0.1064], ["Si", 0.0, 0.6667, 0.1064], ["Si", 0.0, 0.1667, 0.1064], ["C", 0.1667, 0.6667, 0.1198], ["C", 0.3333, 0.0, 0.1198], ["C", 0.1667, 0.1667, 0.1198], ["C", 0.3333, 0.5, 0.1198], ["C", 0.5, 0.8333, 0.1198], ["C", 0.5, 0.3333, 0.1198], ["C", 0.6667, 0.6667, 0.1198], ["C", 0.8333, 0.0, 0.1198], ["C", 0.6667, 0.1667, 0.1198], ["C", 0.8333, 0.5, 0.1198], ["C", 0.0, 0.8333, 0.1198], ["C", 0.0, 0.3333, 0.1198], ["Si", 0.1667, 0.6667, 0.1596], ["Si", 0.3333, 0.0, 0.1596], ["Si", 0.1667, 0.1667, 0.1596], ["Si", 0.3333, 0.5, 0.1596], ["Si", 0.5, 0.8333, 0.1596], ["Si", 0.5, 0.3333, 0.1596], ["Si", 0.6667, 0.6667, 0.1596], ["Si", 0.8333, 0.0, 0.1596], ["Si", 0.6667, 0.1667, 0.1596], ["Si", 0.8333, 0.5, 0.1596], ["Si", 0.0, 0.8333, 0.1596], ["Si", 0.0, 0.3333, 0.1596], ["C", 1.0, 0.5, 0.1728], ["C", 0.1667, 0.8333, 0.1728], ["C", 0.0, 0.0, 0.1728], ["C", 0.1667, 0.3333, 0.1728], ["C", 0.3333, 0.6667, 0.1728], ["C", 0.3333, 0.1667, 0.1728], ["C", 0.5, 0.5, 0.1728], ["C", 0.6667, 0.8333, 0.1728], ["C", 0.5, 1.0, 0.1728], ["C", 0.6667, 0.3333, 0.1728], ["C", 0.8333, 0.6667, 0.1728], ["C", 0.8333, 0.1667, 0.1728], ["Si", 1.0, 0.5, 0.2129], ["Si", 0.1667, 0.8333, 0.2129], ["Si", 0.0, 0.0, 0.2129], ["Si", 0.1667, 0.3333, 0.2129], ["Si", 0.3333, 0.6667, 0.2129], ["Si", 0.3333, 0.1667, 0.2129], ["Si", 0.5, 0.5, 0.2129], ["Si", 0.6667, 0.8333, 0.2129], ["Si", 0.5, 1.0, 0.2129], ["Si", 0.6667, 0.3333, 0.2129], ["Si", 0.8333, 0.6667, 0.2129], ["Si", 0.8333, 0.1667, 0.2129], ["C", 0.1667, 0.6667, 0.2262], ["C", 0.3333, 0.0, 0.2262], ["C", 0.1667, 0.1667, 0.2262], ["C", 0.3333, 0.5, 0.2262], ["C", 0.5, 0.8333, 0.2262], ["C", 0.5, 0.3333, 0.2262], ["C", 0.6667, 0.6667, 0.2262], ["C", 0.8333, 0.0, 0.2262], ["C", 0.6667, 0.1667, 0.2262], ["C", 0.8333, 0.5, 0.2262], ["C", 0.0, 0.8333, 0.2262], ["C", 0.0, 0.3333, 0.2262], ["H", 0.1667, 0.6667, 0.2488], ["H", 0.3333, 0.0, 0.2488], ["H", 0.1667, 0.1667, 0.2488], ["H", 0.3333, 0.5, 0.2488], ["H", 0.5, 0.8333, 0.2488], ["H", 0.5, 0.3333, 0.2488], ["H", 0.6667, 0.6667, 0.2488], ["H", 0.8333, 0.0, 0.2488], ["H", 0.6667, 0.1667, 0.2488], ["H", 0.8333, 0.5, 0.2488], ["H", 0.0, 0.8333, 0.2488], ["H", 0.0, 0.3333, 0.2488], ["O", 0.1776, 0.3034, 0.613], ["B", 0.2292, 0.3397, 0.7116], ["B", 0.696, 0.0351, 0.9067], ["N", 0.7137, 0.3339, 0.6974], ["B", 0.5704, 0.0175, 0.7642], ["O", 0.4139, 0.6371, 0.6608], ["N", 0.2898, 0.235, 0.9191], ["O", 0.3006, 0.2307, 0.6785], ["N", 0.8385, 0.4979, 0.8254], ["O", 0.2095, 0.3609, 0.9661], ["O", 0.8495, 0.8833, 0.7017], ["N", 0.2819, 0.3677, 0.8764], ["N", 0.0168, 0.8244, 0.8864], ["B", 0.0864, 0.65, 0.7612], ["B", 0.45, 0.638, 0.8198], ["N", 0.6946, 0.1858, 0.6527], ["B", 0.2929, 0.1699, 0.941], ["O", 0.0894, 0.9254, 0.6547], ["B", 0.9869, 0.9477, 0.6409], ["B", 0.3398, 0.4514, 0.9524], ["B", 0.5638, 0.3735, 0.6252], ["O", 0.8699, 0.0659, 0.8456], ["B", 0.7862, 0.3888, 0.8504], ["B", 0.6399, 0.8298, 0.9357], ["O", 0.153, 0.412, 0.7937], ["N", 0.7105, 0.8394, 0.9624], ["O", 0.83, 0.2087, 0.9644], ["N", 0.3592, 0.0766, 0.7084], ["B", 0.9991, 0.2371, 0.6855], ["O", 0.4485, 0.0898, 0.8693], ["B", 0.997, 0.071, 0.7825], ["N", 0.1695, 0.8114, 0.967], ["N", 0.9212, 0.7691, 0.8346], ["N", 0.8397, 0.8633, 0.6508], ["N", 0.031, 0.6739, 0.6518], ["O", 0.5007, 0.7359, 0.929], ["O", 0.6708, 0.8138, 0.6125], ["B", 0.3967, 0.5357, 0.6803], ["B", 0.9702, 0.1603, 0.8272], ["B", 0.4824, 0.7674, 0.8626], ["B", 0.489, 0.0953, 0.7235], ["B", 0.924, 0.4955, 0.8008], ["O", 0.6256, 0.8723, 0.7096], ["B", 0.3598, 0.9576, 0.6304], ["N", 0.6406, 0.3102, 0.6127], ["B", 0.4681, 0.9932, 0.9351], ["B", 0.3164, 0.179, 0.7046], ["N", 0.0054, 0.6138, 0.7835], ["N", 0.9345, 0.213, 0.6622], ["N", 0.7903, 0.141, 0.8874], ["B", 0.2516, 0.0759, 0.8333], ["N", 0.8102, 0.3347, 0.9209], ["B", 0.4965, 0.1941, 0.849], ["B", 0.2304, 0.1998, 0.7552], ["B", 0.4334, 0.3427, 0.6688], ["B", 0.7742, 0.9389, 0.7136], ["N", 0.2155, 0.8598, 0.6178], ["O", 0.4821, 0.6543, 0.7906], ["O", 0.8297, 0.1682, 0.614], ["O", 0.3249, 0.9478, 0.929], ["O", 0.29, 0.6645, 0.9672], ["B", 0.779, 0.2915, 0.9482], ["B", 0.6527, 0.4226, 0.823], ["N", 0.8173, 0.659, 0.6827], ["O", 0.9785, 0.943, 0.7935], ["B", 0.3011, 0.3577, 0.9063], ["B", 0.1146, 0.8231, 0.642], ["B", 0.1644, 0.6717, 0.9636], ["N", 0.5266, 0.0952, 0.7512], ["O", 0.5098, 0.9994, 0.9636], ["O", 0.7272, 0.9333, 0.9162], ["N", 0.3765, 0.8405, 0.7011], ["B", 0.7661, 0.7832, 0.6257], ["B", 0.997, 0.1369, 0.7322], ["O", 0.6882, 0.3285, 0.9648], ["O", 0.4873, 0.4815, 0.6769], ["O", 0.5306, 0.4721, 0.6129], ["N", 0.3409, 0.4844, 0.9229], ["B", 0.1744, 0.172, 0.6158], ["O", 0.0336, 0.1744, 0.8837], ["B", 0.8226, 0.1892, 0.6431], ["B", 0.0649, 0.571, 0.638], ["B", 0.6577, 0.3778, 0.7174], ["O", 0.8182, 0.6992, 0.613], ["B", 0.5443, 0.7898, 0.7831], ["O", 0.8725, 0.3833, 0.8699], ["N", 0.0736, 0.2447, 0.7104], ["B", 0.4368, 0.2612, 0.7986], ["O", 0.2884, 0.4752, 0.7001], ["B", 0.9143, 0.6486, 0.6686], ["O", 0.3027, 0.1711, 0.6114], ["B", 0.1422, 0.268, 0.8661], ["N", 0.0766, 0.1246, 0.7558], ["O", 0.576, 0.3674, 0.7981], ["N", 0.3385, 0.5096, 0.8321], ["N", 0.5823, 0.4009, 0.7369], ["N", 0.9526, 0.1581, 0.7966], ["B", 0.6089, 0.1748, 0.6279], ["O", 0.9058, 0.3569, 0.7957], ["O", 0.5253, 0.7607, 0.8352], ["O", 0.5092, 0.3106, 0.6508], ["N", 0.3878, 0.1749, 0.8256], ["N", 0.173, 0.6931, 0.7387], ["B", 0.4253, 0.6238, 0.9104], ["O", 0.6679, 0.5632, 0.8312], ["B", 0.3115, 0.6195, 0.6415], ["N", 0.117, 0.9821, 0.8394], ["O", 0.3502, 0.6672, 0.6145], ["N", 0.6318, 0.3186, 0.8463], ["B", 0.4464, 0.3312, 0.7471], ["N", 0.8741, 0.7816, 0.9341], ["B", 0.3543, 0.5053, 0.863], ["N", 0.4301, 0.6379, 0.8796], ["B", 0.8604, 0.871, 0.9535], ["O", 0.4706, 0.502, 0.9662], ["B", 0.9473, 0.7998, 0.9104], ["O", 0.3536, 0.972, 0.6589], ["O", 0.0331, 0.5463, 0.967], ["B", 0.8243, 0.2913, 0.8948], ["N", 0.034, 0.0367, 0.6155], ["N", 0.3583, 0.2517, 0.7726], ["B", 0.5336, 0.9192, 0.703], ["B", 0.2715, 0.7584, 0.7199], ["O", 0.477, 0.8885, 0.8682], ["N", 0.5572, 0.0273, 0.9114], ["B", 0.0165, 0.8458, 0.8584], ["N", 0.3032, 0.2721, 0.7276], ["N", 0.1064, 0.2787, 0.8373], ["B", 0.9978, 0.8966, 0.8186], ["N", 0.2907, 0.0908, 0.9643], ["N", 0.4957, 0.0355, 0.6154], ["B", 0.8967, 0.1214, 0.873], ["B", 0.6687, 0.2064, 0.6826], ["B", 0.8129, 0.6227, 0.8308], ["O", 0.1715, 0.5556, 0.6503], ["B", 0.255, 0.9449, 0.9533], ["B", 0.4933, 0.005, 0.8831], ["N", 0.563, 0.0671, 0.6974], ["O", 0.8476, 0.0567, 0.731], ["B", 0.0038, 0.314, 0.7926], ["N", 0.6016, 0.9235, 0.7764], ["B", 0.8295, 0.7954, 0.6786], ["B", 0.393, 0.9884, 0.6869], ["O", 0.9816, 0.9867, 0.9664], ["O", 0.9987, 0.5025, 0.614], ["B", 0.2041, 0.3999, 0.8199]]}, "definitions": "The barrier for holes is the channel's valence edge less the insulator's, and that for electrons is the insulator's conduction edge less the channel's. By our own rule, the glass's valence edge passes over one filled level for every 20 anions, which in oxides usually puts it 0.2 to 0.7 eV under the highest, and with nitrogen can put it further. Its conduction edge passes over up to as many empty levels that are spread over fewer than ten atoms.", "run_times": ["r²SCAN and HSE06 on the channel's crystal (8 atoms): 8 s on 16 vCPUs (Intel Xeon).", "melt, quench and vibrations of the glass with PET-MAD, 6 runs (143 atoms): 3,389 to 4,560 s each on 4 vCPUs (AMD EPYC).", "r²SCAN relaxation of the glass in the DFT code, 6 runs (143 atoms): 222 to 706 s each on 16 vCPUs (AMD EPYC).", "levels of the glass in the DFT code, once with HSE06 and twice with dielectric-dependent PBE0, 6 runs (143 atoms): 237 to 457 s each on 16 vCPUs (AMD EPYC, Intel Xeon).", "melt and quench of the insulator on the channel with PET-MAD, 10 runs (314 atoms): 1,373 to 3,285 s each on 16 vCPUs (AMD EPYC).", "r²SCAN relaxation of the stack in the DFT code, 10 runs (410 atoms): 186 to 609 s each on 16 vCPUs (Intel Xeon)."]}